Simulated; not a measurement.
{"formula": "Mg5ZnIn2", "space_group": "P6_3/mmc", "property": "Bader charges", "method": {"name": "r²SCAN, with Bader's analysis of the density", "program": "our DFT code", "known_error": "In our tests on over 100 crystals, our DFT code's and VASP's mean charges of an element differed by 0.01 e in the median, and by about 0.3 e at most, in perchlorates, where our DFT code's match a calculation with all the electrons."}, "notes": ["Sites are numbered by element in the order of the structure's list, and are given only where an element's atoms differ by 0.05 e or more.", "A Bader charge is not an oxidation state: in a salt it's usually smaller, and in an alloy it also counts how the atoms share the space.", "Our own script averages the atoms' charges, and gives any maximum of the density on a bond between two like atoms of a non-metal or metalloid to those atoms.", "Electrons between the atoms, as in an electride, count as an atom's unless the density has a maximum there."], "values": {"mean_charges_e": {"Mg": 1.38, "Zn": -2.21, "In": -2.35}, "charges_of_unlike_sites_e": {"Mg1": 1.3, "Mg2": 1.41, "Mg3": 1.4}, "mean_basin_volumes_Å3": {"Mg": 9.2, "Zn": 36.9, "In": 50.2}}, "structure": {"cell": {"a": 4.786, "c": 18.462}, "sites": [["Mg", "2c", "1/3", "2/3", 0.25], ["Mg", "4e", 0, 0, 0.1637], ["Mg", "4f", "1/3", "2/3", 0.0533], ["Zn", "2d", "1/3", "2/3", 0.75], ["In", "4f", "1/3", "2/3", 0.6051]], "relaxed_in": "r²SCAN", "starting_structure": "a calculated one from the Alexandria database"}, "ground_state": {"method": "r²SCAN", "program": "our DFT code", "energy_above_hull_meV_per_atom": 73, "magnetic_order": "none"}, "run_times": {"this_property": ["Our DFT code, r²SCAN single point with Bader charges (16 atoms, 363 k-points): 6 s on 16 vCPUs (AMD EPYC)."]}}